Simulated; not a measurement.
{"step": "H in the O vacancy → the vacancy + H on a nearby anion, in a cell of charge +1", "site": "a vacancy of O", "place": "0.3 Å into the amorphous HfO₂ from interface 1, the upper cation-terminated (001) face of InP under HfO₂", "stack": "HfO₂ on In-terminated InP(001)", "series": ["the reactions of one O vacancy (at O89, a vacancy of O) in a stack of HfO₂ on In-terminated InP(001), by the reagent"], "model": "The clean cell has 221 atoms and is 11.8 × 11.8 Å in the plane. It repeats 16 Å of InP and 12 Å of amorphous HfO₂, with no vacuum. The cell is a periodic stack of 16 Å of InP(001), at its own r²SCAN lattice in the plane, and 12 Å of amorphous HfO₂, of about 9.7 g/cm³. The channel's two faces have 36 In–O and 2 In–H bonds. Two of the crystal's own bonds beside them have opened. The film has just enough oxygen to close every shell. The learned potentials NEP89 and PET-MAD melted the film and cooled it over about 160 ps, with restraints that kept the faces' chosen bonds, the layers and a small dipole, and kept it from crystallising. It was chosen from several such quenches for a clean gap and a weak field in the channel, in r²SCAN. r²SCAN made and undid 24 defects in it, to let it settle, and relaxed its atoms and its period. A real interface has many local structures, and this is only one model.", "method": "Plane-wave PAW DFT in our DFT code, with waves that fade out about a cutoff of 510 eV and end at 561, the one k-point (¼, ¼, ¼) and 0.01 eV of Gaussian smearing. A model of springs sketched routes for this step, with its possible partners and the sides from which they meet. A learned potential followed those, and proposed 4 routes. The meta-GGA r²SCAN took a single point at each one's top, and relaxed the ends of each, with all atoms free in a fixed lattice. It ran a climbing-image nudged elastic band of five inner images on 2 of them, and the one with about the lowest top is given, with a preference for the named bonds and for low ends. That path dipped under an end, so it was run again from the dip. The screened hybrid HSE06 then relaxed that route's ends and band again. The values in the double range-separated hybrid HISS are single points on HSE06's structures. A charge's periodic images are removed by this study's own solution of Komsa and Pasquarello's model for layered dielectrics. A band edge is the bulk's in the same functional, lined up by the potential in its layer. Every functional's start, top and end were solved with a search for lower electronic states. This is one step at one site of one model, and another mechanism can be lower. The energies have no vibrations, tunnelling or temperature.", "known_errors": "Against 10 measured activation energies of H₂'s reaction with dangling bonds and of the H's loss, with zero-point terms, HSE06 was 0.35 eV off on average (16% of their size). That missed our marks, but beat predicting no change between like cases. The others' mean misses were: HISS 0.36 eV (17%), r²SCAN 0.39 eV (18%). At the Si and Ge of a channel, its barriers counted from H₂ in the gas were on average 0.33 eV too low (21%), and its energies to free an H atom 0.48 eV too high (18%). Some of the measured barriers count from H₂ dissolved in the oxide, which could move that first error by 0.1 eV (6%) either way. Those are all in Si, SiGe, SiC or SiO₂, and no other material's, passivant's or step's energy was checked. In 162 cases drawn at random, a wider search from another seed found a top over 0.1 eV lower in r²SCAN for 11, by up to 1.05 eV (65% of its barrier). In 124 cases, VASP's r²SCAN barrier on the same structures differed by 0.01 eV on average (0.9%).", "notes": ["In HSE06, HISS and r²SCAN the start has spin or a change of bonds elsewhere in the stack. Its energy then depends on this thin cell, so no barrier or reaction energy uses it.", "In HSE06, HISS and r²SCAN the top has spin or a change of bonds elsewhere in the stack. Its energy then depends on this thin cell, so no barrier or reaction energy uses it.", "In HSE06, HISS and r²SCAN the end has spin or a change of bonds elsewhere in the stack. Its energy then depends on this thin cell, so no barrier or reaction energy uses it."], "conventions": "The reaction energy is the end's less the start's. Each is this route's own local minimum, with the reactants or the products side by side, and their lowest form can lie well under it. Atoms keep their numbers in the clean stack, but for added ones and the site's own H, which follow those, and z runs across the layers. Each near atom is given in one periodic image, so a bond may cross the cell's edge. An IAO charge is an atom's charge in our DFT code's intrinsic atomic orbitals. This thin cell's gap is wider than the bulk's, so it can hold a carrier on atoms that it would leave in a thick layer.", "bonds_in_HSE06": {"broken": ["In86–H222", "Hf210–H222"], "formed": ["In86–Hf210", "O217–H222"]}, "paths": {"HSE06": {"distance_along_it_angstrom": [0.0, 0.68, 1.36, 2.13, 2.65, 3.2, 3.73], "uncorrected_energy_eV": [0.0, 0.07, 0.46, 1.29, 0.56, 0.19, 0.11], "lengths_angstrom": {"In86–Hf210": [3.31, 3.32, 3.31, 3.14, 3.03, 2.94, 2.92], "In86–H222": [1.75, 1.75, 1.73, 1.87, 2.23, 2.61, 2.86], "Hf210–H222": [2.01, 1.99, 1.98, 2.04, 2.29, 2.69, 2.87], "O217–H222": [2.81, 2.57, 2.09, 1.36, 0.98, 0.96, 0.96]}}, "r²SCAN": {"distance_along_it_angstrom": [0.0, 0.67, 1.49, 2.19, 2.77, 3.38, 3.94], "uncorrected_energy_eV": [0.0, 0.05, 0.52, 1.25, 0.56, 0.2, 0.15], "lengths_angstrom": {"In86–Hf210": [3.3, 3.3, 3.29, 3.13, 3.02, 2.93, 2.92], "In86–H222": [1.75, 1.76, 1.73, 1.87, 2.27, 2.72, 2.88], "Hf210–H222": [2.0, 1.99, 1.98, 2.05, 2.33, 2.78, 2.89], "O217–H222": [2.79, 2.61, 2.04, 1.36, 0.98, 0.96, 0.96]}}}, "hydrogen's_vibrations_in_r²SCAN": {"moving_atoms_with_all_others_held": ["H222"], "harmonic_modes_per_cm": {"start": [457, 1004, 1874], "top": ["1007i", 988, 1478], "end": [574, 641, 3686]}, "zero_point_energy_to_add_eV": {"barrier": {"H": -0.054, "D": -0.038}, "reverse_barrier": {"H": -0.151, "D": -0.107}, "reaction_energy": {"H": 0.097, "D": 0.069}}}, "electrons_in_HSE06": {"gap of InP, eV": 1.32, "start": {"iao_charges": {"H222": -0.2, "Hf210": 1.41, "In86": 0.64, "In83": 0.89, "O217": -0.76}}, "top": {"iao_charges": {"H222": 0.1, "Hf210": 1.37, "In86": 0.36, "In83": 0.88, "O217": -0.73}}, "end": {"iao_charges": {"H222": 0.4, "Hf210": 1.38, "In86": 0.13, "In83": 0.88, "O217": -0.73}}}, "ends_in_HSE06": {"start": [{"atom": "H222", "bonds_angstrom": {"In86": 1.747, "Hf210": 2.007}, "bond_angles_degrees": [123.7]}, {"atom": "Hf210", "bonds_angstrom": {"O177": 1.971, "O140": 2.002, "H222": 2.007, "O217": 2.026, "O124": 2.06, "O98": 2.093}}, {"atom": "In86", "bonds_angstrom": {"H222": 1.747, "O97": 2.046, "P77": 2.541, "P78": 2.548}, "bond_angles_degrees": [94.0, 103.2, 106.6, 111.4, 116.3, 122.7]}, {"atom": "In83", "bonds_angstrom": {"O140": 2.093, "O137": 2.148, "O95": 2.207, "P80": 2.628, "P73": 2.714}}, {"atom": "O217", "bonds_angstrom": {"Hf210": 2.026, "Hf195": 2.099, "Hf145": 2.177}, "bond_angles_degrees": [101.7, 102.6, 107.9]}], "end": [{"atom": "H222", "bonds_angstrom": {"O217": 0.958}}, {"atom": "Hf210", "bonds_angstrom": {"O140": 1.969, "O177": 1.989, "O124": 2.038, "O98": 2.082, "O217": 2.167, "In86": 2.922}}, {"atom": "In86", "bonds_angstrom": {"O97": 2.278, "P78": 2.584, "P77": 2.682, "Hf210": 2.922}, "bond_angles_degrees": [89.8, 99.7, 104.3, 107.4, 114.7, 136.9]}, {"atom": "In83", "bonds_angstrom": {"O140": 2.114, "O137": 2.162, "O95": 2.215, "P80": 2.614, "P73": 2.729}}, {"atom": "O217", "bonds_angstrom": {"H222": 0.958, "Hf210": 2.167, "Hf195": 2.238, "Hf145": 2.428}, "bond_angles_degrees": [95.6, 97.4, 104.9, 108.4, 117.2, 129.5]}]}, "near_atoms_in_HSE06_angstrom": {"start": {"H222": [1.56, 0.26, -0.65], "O217": [-0.47, -0.19, 1.23], "In86": [0.7, -0.94, -1.59], "Hf210": [1.47, 0.38, 1.35], "O97": [-0.35, -2.34, -0.53], "O98": [1.7, -1.7, 1.38], "Hf195": [-0.34, -2.23, 1.69], "O124": [0.43, 1.88, 2.31], "P77": [-0.43, 0.79, -3.08], "O140": [3.07, 1.33, 0.6], "Hf145": [-1.37, 0.82, 2.94], "In87": [-1.75, 2.45, -1.72], "O99": [-0.3, 3.45, -0.58], "O186": [-3.02, 0.12, 1.97], "O92": [-3.34, 1.42, -0.85], "O221": [-1.06, -1.14, 3.42], "O135": [-1.99, 2.56, 1.91], "O211": [-2.4, -2.57, 1.3], "Hf207": [-0.19, 3.66, 1.44], "O177": [2.59, 0.29, 2.97], "P78": [2.54, -2.01, -2.99], "Hf191": [-4.16, 1.47, 1.01], "In83": [4.01, 2.41, -0.93], "Hf196": [3.51, -2.62, 1.93], "Hf220": [4.48, 0.81, 2.19], "O209": [4.71, -1.08, 1.68]}, "top, those over 0.1 Å from the start": {"H222": [0.0, 0.0, 0.0], "In86": [0.84, -0.8, -1.46], "O140": [3.03, 1.19, 0.5], "Hf145": [-1.45, 0.84, 3.01]}, "end, those over 0.1 Å from the start": {"H222": [-1.16, -0.18, 0.29], "O217": [-0.62, -0.2, 1.07], "In86": [1.12, -0.75, -1.34], "O98": [1.65, -1.68, 1.52], "Hf195": [-0.31, -2.34, 1.66], "O124": [0.31, 1.77, 2.28], "P77": [-0.33, 0.75, -3.03], "Hf145": [-1.49, 0.87, 3.06], "O221": [-0.92, -1.08, 3.35]}}, "other_routes_in_r²SCAN": ["Its top lies 0.53 eV over the given one's."], "run_times": ["r²SCAN relaxation in our DFT code (221 atoms): 172 s on 16 vCPUs (AMD EPYC).", "r²SCAN single point with a search for lower states in our DFT code, 4 runs (221 atoms): 195 to 691 s each on 32 vCPUs (AMD EPYC, Intel Xeon).", "sketches of the reaction's routes from a model of springs, 2 runs: 4 to 5 s each on 2 vCPUs (AMD EPYC).", "searches for saddles and their ends with a learned potential, and not DFT, 2 runs (221 atoms): 58 to 78 s each on one shared H100.", "r²SCAN single point in our DFT code, 13 runs (221 atoms): 51 to 197 s each on 16 vCPUs (AMD EPYC, AMD EPYC 9755, AMD EPYC 9R45, Intel Xeon, Intel Xeon 6975P-C, Intel Xeon Platinum 8488C).", "r²SCAN relaxation of a reaction's end in our DFT code, 27 runs (221 atoms): 157 to 892 s each on 16 vCPUs (AMD EPYC, AMD EPYC 9755, Intel Xeon, Intel Xeon 6975P-C).", "r²SCAN elastic band in our DFT code, 5 runs (221 atoms): 652 to 1,115 s each on 32 vCPUs (AMD EPYC, AMD EPYC 9755, Intel Xeon).", "HSE06 relaxation in our DFT code (221 atoms): 416 s on 32 vCPUs (AMD EPYC).", "HSE06 single point with a search for lower states in our DFT code (221 atoms): 71 s on one H200.", "HSE06 relaxation of a reaction's end in our DFT code, 2 runs (221 atoms): 367 to 388 s each on 32 vCPUs (AMD EPYC).", "HSE06 elastic band in our DFT code (221 atoms): 150 s on one H100.", "HSE06 single point with a search for lower states in our DFT code, 3 runs (221 atoms): 70 to 72 s each on one H100.", "HISS single point with a search for lower states in our DFT code (221 atoms): 1,679 s on 60 vCPUs (AMD EPYC).", "HISS single point with a search for lower states in our DFT code (221 atoms): 102 s on one H200.", "HISS single point with a search for lower states in our DFT code, 2 runs (221 atoms): 87 to 89 s each on one H100.", "r²SCAN displacements of hydrogen in our DFT code, 3 runs (221 atoms): 287 to 442 s each on 16 vCPUs (AMD EPYC, Intel Xeon).", "search of the reaction's routes with the learned potential PET-MAD (221 atoms): 773 s on 16 vCPUs (AMD EPYC)."]}